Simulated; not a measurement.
{"formula": "MnCoZn", "space_group": "I4mm", "property": "orbital make-up of the electronic states", "method": {"name": "r²SCAN, with Löwdin's projections of the states", "program": "our DFT code", "known_error": "In our tests on 61 crystals, our DFT code and VASP agreed within 0.05 eV on a centre and 1 point on a share nine times in ten, but another choice of orbitals often changes a share by 10 to 60% of itself, and typically moves a centre by 0.1 eV, or by 0.3 for an early metal's d and 0.7 for a metal's p."}, "notes": ["Our DFT code projects the states on free atoms' orbitals, made orthogonal by Löwdin's method, and our own script averages over energy, so counts and shares are approximate.", "A shell's centre is the mean energy of the middle 80% of its filled states, over all its element's atoms, and its marks are the means around their 10% and 90% points. Its count includes its share of the bonds, so a formally empty shell has one too.", "In our tests against measurement (in arXiv:1505.05245 and arXiv:2007.11150), r²SCAN put the d states of Zn and Cd 1.6 to 3.2 eV too high.", "Energies are from the Fermi level, and states are counted down to −12 eV, or −17 for Zn 3d. A shell may have gaps between its marks, so its centre is a mean and needn't be a level. Weight in a distant band can pull a mark far out, and the centre too.", "Densities of states are of both spins, and are converged to about 5%, except beside narrow peaks and in dips. Those at the Fermi level are averaged over about 0.1 eV, so beside a steep edge they take in its tail.", "The rest of the states lies in shells that aren't named, such as most elements' outer s, or in no orbital, as between the atoms. Most metals' empty p shells aren't projected on, so their neighbours' counts and shares take in part of that weight.", "The remaining notes are on the crystal's structure and ground state.", "r²SCAN puts the magnetic metals Cr, Fe and Co too low in energy beside many of their compounds, so one that has been made can seem unstable, most of all where that element is among its competing phases.", "r²SCAN can give a metal moments that are too large, or that the real one lacks, and can choose the wrong order.", "r²SCAN's large moments on Mn made several metals' volumes over 5% too large in our tests."], "caution": "The crystal's structure or ground state is in some doubt; see the notes after the results.", "structure": {"cell": {"a": 2.955, "c": 8.606}, "sites": [["Mn", "2a", 0, 0, 0], ["Co", "2a", 0, 0, 0.3455], ["Zn", "2a", 0, 0, 0.6846]], "relaxed_in": "r²SCAN", "starting_structure": "a calculated one from the Alexandria database"}, "values": {"filled_shells": {"Mn 3d": {"electrons_per_atom": 5.8, "centre_eV": -2.33, "lower_mark_eV": -4.2, "upper_mark_eV": -0.8}, "Co 3d": {"electrons_per_atom": 8.0, "centre_eV": -1.85, "lower_mark_eV": -3.7, "upper_mark_eV": -0.6}, "Zn 3d": {"electrons_per_atom": 9.9, "centre_eV": -7.3, "lower_mark_eV": -7.6, "upper_mark_eV": -6.9}}, "states_at_the_fermi_level_per_eV_per_atom": 0.45, "mean_states_per_eV_per_atom_in_ranges_from_the_fermi_level": {"−1.5 to 0 eV": 1.35, "−0.3 to 0 eV": 0.52, "0 to 0.3 eV": 0.38, "0 to 1.5 eV": 0.4}, "shares_at_the_fermi_level_percent": {"Co 3d": 41, "Mn 3d": 26, "Zn 3d": 1, "the rest": 32}, "states_at_the_fermi_level_per_eV_per_atom_of_its_element": {"Mn 3d": 0.35, "Co 3d": 0.55, "Zn 3d": 0.016}}, "ground_state": {"method": "r²SCAN", "program": "our DFT code", "energy_above_hull_meV_per_atom": 45, "magnetic_order": "ferromagnetic", "kind_of_order_is_decided_in_this_method": false}, "notes_on_the_results": {"notes": ["Within 1.5 eV of the Fermi level the density of states, per eV and atom and averaged over about 0.1 eV, is highest (2.14) at −1.45 eV. It stays above half of that from −1.78 to −0.58 eV, which reaches beyond those 1.5 eV. Within 1.5 eV of the Fermi level it is lowest (0.24) at +0.95 eV.", "The remaining notes are on the crystal's structure and ground state.", "The magnetic order is undecided, since the lowest states are too close to rank with confidence."]}, "run_times": {"this_property": ["Our DFT code, r²SCAN single point with density of states (3 atoms, 13×13×13 k-mesh, 23×23×23 k-mesh for the density of states, spin-polarised): 28 s on 16 vCPUs (AMD EPYC)."]}}